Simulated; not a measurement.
{"molecule": "CrOCl4", "what": "The cross section and rate for the ionisation of tetrachlorooxochromium by electrons, with its polarisability, in the gas", "formula": "Cl4CrO", "about": "Each species is calculated as one molecule in vacuum, in its lowest form found. Molecules are chosen to fill series, and some have never been made.", "series": ["The ions of MOCl4, in the gas", "The ions of Cr(O)X4, in the gas", "The ions of CrOClₙ, in the gas"], "method": {"structure": "The lowest form found of the neutral, a singlet, from starts that the learned potential OrbMol-v2 proposed. It was relaxed in ωB97X-D3(BJ), in PySCF.", "cross_section": "The binary-encounter-Bethe (BEB) model of Kim and Rudd (Phys. Rev. A 50, 3954), a formula with no fitted constant, on the binding and kinetic energies of Hartree–Fock orbitals from PySCF 2.15.1. Those are in def2-TZVP. The level with the largest share (94%) of the orbital that ωB97X-D3(BJ)'s ion lacks is moved to ωB97M-V's vertical ionisation energy, as is any that lies above that, and the others keep Hartree–Fock's energies, which are often too deep. The rates depend strongly on those levels, so they're rougher than the peak. It's the total over all the ions that a collision gives, but leaves out excitation followed by autoionisation. Orbitals of like energies are listed together. Atoms beyond Ne have that basis uncontracted, and SBKJC core potentials, after Huo and Kim (Chem. Phys. Lett. 319, 576). Ionisation from those cores is left out.", "on_G₀W₀'s_levels": "The same sum, on ωB97X-D3(BJ)'s orbitals in that basis, with their binding energies from PySCF's G₀W₀ (density-fitted, by analytic continuation), and with no level moved. Each estimates a band of the photoelectron spectrum, without spin–orbit coupling, though beyond about 20 eV a real band often breaks up into satellites. Levels that DFT puts deeper than 40 eV only keep DFT's energies, and are marked so. A level's make-up is Löwdin's, in the free atoms' orbitals. Each spin has levels of its own, which only roughly stand for the ion's multiplets.", "dipole_and_polarisability": "ωB97M-V without its VV10 term, in PySCF, with all electrons in x2c-TZVPPall and diffuse functions. The polarisability is the electronic part alone, from the dipole in small static fields."}, "checks_against_measurements": ["On 1 measured peak cross section of a transition metal's compound, BEB on Hartree–Fock's levels is off by 0.30 Å² (2.0%), but that is too few to judge. BEB on G₀W₀'s levels is off by 9.7%.", "The rates, and the cross sections away from the peak, aren't checked.", "On 23 measured first photoelectron bands of transition metals' compounds (mostly closed shells), G₀W₀ is off by a mean of 0.25 eV (2.6%) and at most 0.7 eV, which passes the limit of 5% that was set beforehand. Their deeper levels aren't checked.", "On 16 measured polarisabilities (of hydrides, halides, three metallocenes and OsO4), ωB97M-V is off by a mean of 0.31 Å³ (3.6%), which passes the limit of 6% that was set beforehand, as do its trends. It had no case like this one, so this counts as unchecked."], "doubts": ["Some of these results are doubtful; see the notes after them."], "vertical_ionisation_energy_eV": {"ωB97M-V": 10.85, "PBE0-D3(BJ)": 10.58, "r²SCAN-D4": 10.36, "B2GP-PLYP-D3(BJ)": 11.22, "CCSD(T)": 10.78}, "Hartree–Fock_orbitals_[binding_eV,kinetic_eV,electrons]": [[11.9, 26.1, 1, "moved to the ionisation energy"], [12.2, 25.9, 2], [12.5, 26.2, 2], [13.0, 29.9, 2], [13.2, 26.0, 2], [13.5, 32.3, 1], [13.6, 26.8, 2], [14.6, 28.3, 3], [14.8, 24.8, 1], [14.9, 36.0, 1], [15.2, 27.5, 1], [15.3, 32.5, 1], [15.3, 50.5, 1], [16.4, 24.2, 2], [17.2, 67.8, 1], [18.1, 32.8, 1], [18.2, 67.0, 2], [19.1, 89.1, 2], [19.3, 71.9, 1], [21.5, 155.1, 1], [28.7, 17.0, 1], [29.5, 16.3, 4], [30.8, 16.8, 1], [30.9, 14.0, 1], [32.6, 14.5, 1], [37.3, 89.1, 2], [66.3, 85.2, 2], [69.7, 84.3, 3], [70.9, 86.4, 1], [103.0, 46.5, 1], [105.4, 46.7, 1], [564.1, 794.7, 2]], "BEB_cross_section_Å²": {"12 eV": 0.0701, "15 eV": 1.2, "20 eV": 4.66, "30 eV": 9.72, "50 eV": 14.2, "70 eV": 15.3, "100 eV": 15.1, "200 eV": 12.2, "500 eV": 7.28, "1000 eV": 4.45}, "its_peak": {"eV": 78, "Å²": 15.3}, "BEB_rate_coefficient_for_Maxwellian_electrons_m³_per_s": {"kT = 2 eV": {"value": 1.7e-16, "with_the_methods'_highest_and_lowest_ionisation_energies": [1.6e-16, 1.8e-16]}, "kT = 3 eV": {"value": 1.9e-15, "with_the_methods'_highest_and_lowest_ionisation_energies": [1.9e-15, 2e-15]}, "kT = 5 eV": {"value": 1.6e-14, "with_the_methods'_highest_and_lowest_ionisation_energies": [1.5e-14, 1.6e-14]}, "kT = 10 eV": {"value": 9.4e-14, "with_the_methods'_highest_and_lowest_ionisation_energies": [9.4e-14, 9.5e-14]}}, "on_G₀W₀'s_levels": {"G₀W₀_levels_[binding_eV,kinetic_eV,electrons,make-up]": [[10.9, 26.8, 1, "100% Cl 3p"], [11.0, 55.6, 1, "85% Cl 3p"], [11.2, 26.8, 1, "99% Cl 3p"], [11.5, 27.1, 2, "96% Cl 3p"], [11.6, 30.5, 1, "97% Cl 3p"], [12.1, 29.0, 3, "93% Cl 3p"], [12.3, 31.3, 1, "87% Cl 3p"], [12.5, 27.8, 1, "97% Cl 3p"], [12.5, 49.6, 1, "85% Cl 3p"], [13.4, 29.4, 3, "88% Cl 3p"], [13.5, 27.5, 1, "86% Cl 3p"], [13.5, 35.2, 1, "84% Cl 3p"], [13.8, 26.9, 1, "89% Cl 3p"], [13.9, 57.5, 1, "60% Cl 3p, 36% Cr 3d"], [14.0, 45.2, 1, "71% Cl 3p, 26% Cr 3d"], [14.6, 88.4, 1, "59% Cr 3d, 34% Cl 3p"], [14.7, 33.5, 1, "77% Cl 3p"], [14.8, 24.4, 1, "88% Cl 3p"], [15.6, 46.6, 1, "48% Cl 3p, 36% O 2p"], [15.6, 75.8, 3, "55% O 2p, 37% Cr 3d"], [15.9, 51.6, 1, "43% Cl 3p, 32% O 2p"], [15.9, 91.0, 2, "52% O 2p, 30% Cr 3d"], [24.7, 17.2, 3, "93% Cl 3s"], [25.0, 16.0, 2, "90% Cl 3s"], [25.6, 17.0, 1, "96% Cl 3s"], [26.5, 14.5, 1, "87% Cl 3s"], [27.2, 14.7, 1, "88% Cl 3s"], [30.5, 90.2, 2, "84% O 2s"], [56.8, 84.0, 2, "99% Cr 3p", "DFT's"], [58.9, 83.6, 4, "98% Cr 3p", "DFT's"], [88.3, 45.9, 2, "97% Cr 3s", "DFT's"], [526.6, 793.8, 2, "100% O 1s", "DFT's"]], "BEB_cross_section_Å²": {"12 eV": 0.203, "15 eV": 2.16, "20 eV": 6.41, "30 eV": 12.1, "50 eV": 16.9, "70 eV": 18.0, "100 eV": 17.6, "200 eV": 14.1, "500 eV": 8.38, "1000 eV": 5.1}, "its_peak": {"eV": 76, "Å²": 18.0}, "BEB_rate_coefficient_for_Maxwellian_electrons_m³_per_s": {"kT = 2 eV": 2.9e-16, "kT = 3 eV": 2.9e-15, "kT = 5 eV": 2.2e-14, "kT = 10 eV": 1.2e-13}, "agreement": "Its first level, at 10.94 eV, is 1% above ωB97M-V's vertical ionisation energy. Its peak is 17% above that on Hartree–Fock's levels, and its rate at kT = 3 eV is 53% above theirs."}, "in_ωB97M-V": {"dipole_moment_D": 1.93, "mean_polarisability_Å³": 15.2}, "atoms_in_ωB97X-D3(BJ)_Å": "Cr 0.000 0.000 0.000; O -1.041 -0.802 -0.723; Cl 1.905 -0.724 -0.676; Cl 0.319 1.935 -1.186; Cl -1.036 1.834 0.899; Cl 0.171 -0.863 1.960", "notes_on_the_results": {"doubts": ["In ωB97M-V, CrOCl4 is a mixture of spins (⟨S²⟩ is 1.04, against 0.00 for a pure singlet), and no energy is corrected for that.", "In ωB97M-V, CrOCl4⁺ at the neutral's structure is a mixture of spins (⟨S²⟩ is 1.74, against 0.75 for a pure doublet), and no energy is corrected for that."]}, "run_times": ["ωB97X-D3(BJ) relaxations of a neutral species, with its vibrations, and its single points in four functionals and with spin–orbit coupling, and its ions at that structure, its Hartree–Fock orbitals and its dipole in small fields, in PySCF (6 atoms): 1,490 s on 8 vCPUs (AMD EPYC).", "ωB97X-D3(BJ) single points of a neutral and its cation, with the neutral's Hartree–Fock orbitals and G0W0 levels, in PySCF (6 atoms): 385 s on 4 vCPUs (AMD EPYC)."]}